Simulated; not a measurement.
{"formula": "In(OH)3", "space_group": "R-3", "property": "cell", "units": {"volume": "Å³ per atom", "a": "Å", "c": "Å"}, "notes": ["A calculated cell leaves out zero-point and thermal expansion, unless its method names them.", "The starting structure is a calculated one from the Materials Project, with 28 atoms in the primitive cell.", "The real crystal is cubic, with each H in one of two places at random. This is an ordered model of it.", "A method without structure_from relaxed the crystal itself. Its time sums all of its runs on this crystal, with any search of magnetic orders. A method with structure_from starts from that ground state, whose runs its time leaves out, and so does one with relaxed_again_from, which then relaxes the crystal by its own method. Runs on elements and free atoms, which many crystals share, are mostly left out too. Machines differ, so like runs' times can differ severalfold. K-points are counted before symmetry."], "calculated": {"the local density approximation": [{"method": "LDA", "program": "our DFT code", "values": {"volume": 8.47, "a": 11.059, "c": 6.717}, "vCPU_hours": 0.062, "longest_run": "Our DFT code, LDA single point (28 atoms, 200 k-points): 11 s on 4 vCPUs (AMD EPYC)"}], "GGAs": [{"method": "AM05", "program": "VASP 6.6.1", "values": {"volume": 8.94, "a": 11.261, "c": 6.836}}, {"method": "BLYP", "program": "our DFT code", "values": {"volume": 9.76, "a": 11.603, "c": 7.029}, "vCPU_hours": 0.083, "longest_run": "Our DFT code, BLYP single point (28 atoms, 32 k-points, spin-polarised): 16 s on 4 vCPUs (AMD EPYC)"}, {"method": "PBE", "program": "VASP 6.6.1", "values": {"volume": 9.35, "a": 11.438, "c": 6.932}}, {"method": "PBE", "program": "our DFT code", "values": {"volume": 9.36, "a": 11.443, "c": 6.937}, "vCPU_hours": 0.068, "longest_run": "Our DFT code, PBE single point (28 atoms, 32 k-points, spin-polarised): 11 s on 4 vCPUs (AMD EPYC)"}, {"method": "PBEsol", "program": "our DFT code", "values": {"volume": 8.85, "a": 11.227, "c": 6.812}, "vCPU_hours": 0.062, "longest_run": "Our DFT code, PBEsol relaxation (28 atoms, 32 k-points, 6 steps): 10 s on 4 vCPUs (AMD EPYC)"}, {"method": "PBEsol", "program": "VASP 6.6.1", "values": {"volume": 8.85, "a": 11.224, "c": 6.812}}, {"method": "revPBE", "program": "our DFT code", "values": {"volume": 9.73, "a": 11.593, "c": 7.024}, "vCPU_hours": 0.071, "longest_run": "Our DFT code, revPBE single point with band energies (28 atoms, 32 k-points, bands at 41 k-points): 13 s on 4 vCPUs (AMD EPYC)"}, {"method": "RPBE", "program": "our DFT code", "values": {"volume": 9.87, "a": 11.651, "c": 7.055}, "vCPU_hours": 0.076, "longest_run": "Our DFT code, RPBE single point (28 atoms, 175 k-points): 15 s on 4 vCPUs (AMD EPYC)"}], "GGAs with dispersion forces": [{"method": "BEEF-vdW", "program": "VASP 6.6.1", "values": {"volume": 9.69, "a": 11.582, "c": 7.007}}, {"method": "optB86b-vdW", "program": "VASP 6.6.1", "values": {"volume": 9.09, "a": 11.335, "c": 6.865}}, {"method": "optB88-vdW", "program": "VASP 6.6.1", "values": {"volume": 9.2, "a": 11.38, "c": 6.892}}, {"method": "PBE+D3", "program": "our DFT code", "values": {"volume": 9.12, "a": 11.343, "c": 6.878}, "vCPU_hours": 0.069, "longest_run": "Our DFT code, PBE+D3 single point (28 atoms, 175 k-points): 15 s on 4 vCPUs (AMD EPYC)"}, {"method": "rev-vdW-DF2", "program": "VASP 6.6.1", "values": {"volume": 9.13, "a": 11.349, "c": 6.874}}, {"method": "revPBE+D3", "program": "our DFT code", "values": {"volume": 9.17, "a": 11.365, "c": 6.889}, "vCPU_hours": 0.071, "longest_run": "Our DFT code, revPBE+D3 single point (28 atoms, 175 k-points): 13 s on 4 vCPUs (AMD EPYC)"}, {"method": "rVV10", "program": "VASP 6.6.1", "values": {"volume": 9.36, "a": 11.444, "c": 6.93}}, {"method": "vdW-DF-cx", "program": "VASP 6.6.1", "values": {"volume": 8.99, "a": 11.291, "c": 6.842}}, {"method": "vdW-DF2", "program": "VASP 6.6.1", "values": {"volume": 9.9, "a": 11.668, "c": 7.054}}, {"method": "vdW-DF3-opt2", "program": "VASP 6.6.1", "values": {"volume": 9.06, "a": 11.32, "c": 6.857}}], "meta-GGAs": [{"method": "LAK", "program": "VASP 6.6.1", "values": {"volume": 9.33, "a": 11.435, "c": 6.92}}, {"method": "MS2", "program": "VASP 6.6.1", "values": {"volume": 9.18, "a": 11.368, "c": 6.892}}, {"method": "revTPSS", "program": "VASP 6.6.1", "values": {"volume": 9.26, "a": 11.398, "c": 6.912}}, {"method": "r²SCAN", "program": "our DFT code", "values": {"volume": 9.07, "a": 11.324, "c": 6.859}, "vCPU_hours": 0.061, "longest_run": "Our DFT code, r²SCAN single point (28 atoms, 175 k-points): 10 s on 4 vCPUs (Intel Xeon 6975P-C)"}, {"method": "r²SCAN", "program": "VASP 6.6.1", "values": {"volume": 9.04, "a": 11.311, "c": 6.855}}, {"method": "r²SCAN", "program": "ABINIT 10.8.3", "values": {"volume": 9.05, "a": 11.317, "c": 6.858}}, {"method": "r²SCAN+D3", "program": "our DFT code", "values": {"volume": 8.97, "a": 11.283, "c": 6.834}, "vCPU_hours": 0.11, "longest_run": "Our DFT code, r²SCAN+D3 single point (28 atoms, 32 k-points, spin-polarised): 10 s on 4 vCPUs (AMD EPYC)"}, {"method": "r²SCAN+D4", "program": "our DFT code", "values": {"volume": 8.99, "a": 11.29, "c": 6.838}, "vCPU_hours": 0.15, "longest_run": "Our DFT code, r²SCAN+D4 single point (28 atoms, 32 k-points, spin-polarised): 9 s on 4 vCPUs (AMD EPYC)"}, {"method": "r²SCAN+rVV10", "program": "our DFT code", "values": {"volume": 8.95, "a": 11.274, "c": 6.827}, "vCPU_hours": 0.15, "longest_run": "Our DFT code, r²SCAN+rVV10 single point with band energies (28 atoms, 32 k-points, bands at 41 k-points): 40 s on 4 vCPUs (AMD EPYC 7R43)"}, {"method": "SCAN", "program": "VASP 6.6.1", "values": {"volume": 8.96, "a": 11.28, "c": 6.833}}], "hybrid functionals": [{"method": "B3LYP", "program": "our DFT code", "values": {"volume": 9.42, "a": 11.466, "c": 6.947}, "vCPU_hours": 0.54, "longest_run": "Our DFT code, B3LYP single point with band energies (28 atoms, 3×3×3 k-mesh, bands at 1 k-point): 54 s on 16 vCPUs (Intel Xeon)"}, {"method": "HSE06", "program": "our DFT code", "values": {"volume": 9.1, "a": 11.334, "c": 6.869}, "vCPU_hours": 0.23, "H100_GPU_hours": 0.00074, "longest_run": "Our DFT code, HSE06 relaxation (28 atoms, 3×3×3 k-mesh, 5 steps): 21 s on 16 vCPUs (AMD EPYC)"}, {"method": "HSE06", "program": "VASP 6.6.1", "values": {"volume": 9.11, "a": 11.338, "c": 6.874}}, {"method": "HSE06+D3", "program": "our DFT code", "values": {"volume": 8.87, "a": 11.237, "c": 6.812}, "vCPU_hours": 0.41, "longest_run": "Our DFT code, r²SCAN+rVV10 single point (28 atoms, 175 k-points): 35 s on 4 vCPUs (AMD EPYC 7R32)"}, {"method": "HSEsol", "program": "our DFT code", "values": {"volume": 8.75, "a": 11.184, "c": 6.783}, "vCPU_hours": 1.2, "longest_run": "Our DFT code, HSEsol relaxation (28 atoms, 3×3×3 k-mesh, 7 steps): 3.4 min on 16 vCPUs (Intel Xeon)"}, {"method": "PBE0", "program": "our DFT code", "values": {"volume": 9.09, "a": 11.332, "c": 6.87}, "vCPU_hours": 0.34, "longest_run": "Our DFT code, PBE0 relaxation (28 atoms, 3×3×3 k-mesh, 6 steps): 32 s on 16 vCPUs (AMD EPYC)"}, {"method": "r²SCAN0", "program": "our DFT code", "values": {"volume": 8.94, "a": 11.269, "c": 6.829}, "vCPU_hours": 0.39, "longest_run": "Our DFT code, r²SCAN0 relaxation (28 atoms, 3×3×3 k-mesh, 7 steps): 39 s on 16 vCPUs (AMD EPYC)"}, {"method": "r²SCANh", "program": "our DFT code", "values": {"volume": 9.03, "a": 11.306, "c": 6.849}, "vCPU_hours": 0.55, "longest_run": "Our DFT code, r²SCANh relaxation (28 atoms, 3×3×3 k-mesh, 5 steps): 59 s on 16 vCPUs (AMD EPYC)"}]}, "without_a_value": [{"methods": ["r²SCAN-L in VASP"], "why": "Our set-up doesn't run it."}, {"methods": ["OFR2 in VASP"], "why": "Our set-up doesn't run it."}]}